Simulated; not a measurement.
{"formula": "Tl2BaPuCl8", "space_group": "P2/m", "property": "relaxed structure and formation energy", "method": {"name": "r²SCAN+rVV10", "program": "dft", "known_error": "On compounds of Pa to Cm in our tests, with or without rVV10, it missed over 50 measured formation enthalpies by 0.07 to 0.08 eV per atom and 147 volumes by 2.2% on average."}, "notes": ["A learned potential took the relaxation's first steps, and DFT finished it. No distortion of lower symmetry was looked for, except any that an order of spins or orbitals brings, so the crystal may be unstable against one.", "The values with spin–orbit coupling rest on a further run, with no atom moved and the spins started along c. All the others leave it out. With Pa to Cm we haven't tested the coupling's effect on the formation energy against measurement, and it can differ much between functionals and between programs.", "The hull is built from a list of measured and predicted phases of these elements, in the same method. Most of those were relaxed by a learned potential and then loosely by DFT, which in a few left the potential's cell as it was.", "In our tests the cohesive energies of Th to Cm missed by up to 1 eV per atom.", "Without spin–orbit coupling, which lowers free atoms of Tl, Pb, Bi and Po, the cohesive energy is too high.", "The density takes Pu's mass number as 244.", "A label such as Cl1 counts that element's sites, in the structure's order.", "Our list of phases has no other structure of this formula, so none was compared.", "A partly filled 5f shell has several states in r²SCAN, and a calculation can end in one that is up to 0.1 eV per atom above the lowest, with another gap and another ranking of the magnetic orders.", "The moments on plutonium are the spins alone, without the orbital moment, which opposes the spin and is usually as large or larger. The real moments on plutonium, and their order, may be quite different, or they may vanish. With five 5f electrons plutonium's real moment is about 1 μB at most, and with six it is zero, so a larger spin here doesn't mean a larger real moment.", "Plutonium has no stable isotope, so this crystal is radioactive.", "r²SCAN+rVV10 can choose the wrong magnetic order, or give one to a crystal that really has none."], "caution": "Some of these results are doubtful; see the notes after them.", "structure": {"cell": {"a": 4.858, "b": 9.879, "c": 7.47, "beta": 91.05}, "sites": [["Tl", "2i", 0, 0.2502, 0], ["Ba", "1g", 0.5, 0, 0.5], ["Pu", "1h", 0.5, 0.5, 0.5], ["Cl", "2m", -0.0054, 0, 0.247], ["Cl", "2n", -0.0024, 0.5, 0.2977], ["Cl", "4o", 0.4957, 0.2826, 0.718]], "relaxed_in": "r²SCAN+rVV10", "before_relaxation": {"source": "a calculated one from the Alexandria database", "space_group": "P2/m", "cell": {"a": 6.027, "b": 9.274, "c": 7.916, "beta": 106.57}, "sites": [["Tl", "2i", 0, 0.2464, 0], ["Ba", "1g", 0.5, 0, 0.5], ["Pu", "1h", 0.5, 0.5, 0.5], ["Cl", "2m", 0.0045, 0, 0.2548], ["Cl", "2n", 0.0795, 0.5, 0.3072], ["Cl", "4o", 0.4445, 0.2879, 0.7092]]}}, "values": {"formation_energy_eV_per_atom": -2.029, "energy_above_hull_meV_per_atom": 57, "cohesive_energy_eV_per_atom": 3.79, "band_gap_eV": 0.26, "gap_is_direct": false, "least_direct_gap_eV": 0.4, "density_g_per_cm3": 4.97, "volume_Å3_per_atom": 29.87, "magnetic_order": "ferromagnetic", "kind_of_order_is_decided_in_this_method": false, "net_moment_μB_per_formula_unit": 4.0, "formation_energy_with_spin_orbit_eV_per_atom": -2.005, "band_gap_with_spin_orbit_eV": 0.33, "dimensions_of_bonding": 3, "is_polar": false, "nearest_neighbours_Å": {"Pu–Cl": 2.7, "Ba–Cl": 3.07, "Tl–Cl": 3.08}, "neighbours": {"Tl": "8 Cl at 3.08 to 3.32 Å [distorted TlCl₈ cube]", "Ba": "8 Cl (2 at 3.07, 2 at 3.08 and 4 at 3.23 Å) [BaCl₈ cube]", "Pu": "8 Cl (4 at 2.70, 2 at 2.85 and 2 at 2.87 Å) [PuCl₈ cube]", "Cl1": "2 Ba at 3.07 and 3.08 Å and 2 Tl at 3.08 Å", "Cl2": "2 Pu at 2.85 and 2.87 Å (116° apart) and 2 Tl at 3.32 Å", "Cl3": "1 Pu at 2.70 Å, 2 Tl at 3.22 and 3.24 Å and 1 Ba at 3.23 Å"}, "lowest_mixture_of_other_formulas": [{"formula": "Tl2PuCl6", "space_group": "P2_1/c", "share_of_atoms": 0.75, "formation_energy_eV_per_atom": -1.772, "structure_is_by_analogy": true}, {"formula": "BaCl2", "space_group": "Pnma", "share_of_atoms": 0.25, "formation_energy_eV_per_atom": -3.03, "structure_is_from": "the Materials Project"}], "energy_above_that_mixture_meV_per_atom": 57}, "notes_on_the_results": {"notes": ["Another state ties with parallel spins, which are shown by convention.", "The crystal's relaxation moved far from the starting structure.", "Through its 8 Cl, Tl shares edges with 4 Tl, 4 Ba and 4 Pu. Through its 8 Cl, Ba shares edges with 8 Tl, 2 Ba and 2 Pu. Through its 8 Cl, Pu shares edges with 8 Tl, 2 Ba and 2 Pu.", "The crystal's strongest bonds, judged by their lengths, formed layers before its relaxation, and now form a three-dimensional network. A bond that joins them, Pu–Cl, has shortened from 4.19 to 2.87 Å.", "The formation energy is relative to hcp Tl, bcc Ba, distorted δ-Pu (not its usual form, antiferromagnetic in r²SCAN+rVV10, unlike the real metal) and Cl₂ molecules.", "The magnetic order is undecided, since the lowest states are too close to rank with confidence.", "The magnetic order is in doubt, since the runs that ranked the orders may have filled the orbitals differently.", "The band gap is indirect, from the zone-boundary point k = (0, 0, 0.5) to the zone-boundary point k = (0.5, 0.5, −0.5). Both edges of the gap belong to the majority spin. The least direct gap within one spin lies at a point near k = (0.5, 0.21, −0.5). r²SCAN puts the filled 5f levels of plutonium too high and the empty ones too low, so the real gap may be much wider than r²SCAN's, as it was by 1.5 to 2 eV in our tests of three dioxides. Here k is in the reciprocal axes of the conventional cell.", "Spin–orbit coupling changes the gap by at most a third, and on average narrows the direct gaps by under a third of the least one, so the bands are taken not to be inverted by it."]}, "run_times": {"relaxation_and_ground_state": ["The learned potential PET-OMat, first guess at the structure, which DFT may not use (12 atoms): 9 s on 4 vCPUs (Intel Xeon).", "r²SCAN+rVV10 single point, 3 runs (12 atoms, spin-polarised): from 80 s (32 k-points, light settings) to 3.2 min (24 k-points) on 4 vCPUs (Intel Xeon), summing to 6.0 min.", "r²SCAN+rVV10 single point, 14 runs (spin-polarised): from 27 s (12 atoms, 48 k-points, light settings) to 3.1 min (24 atoms, 72 k-points) on 16 vCPUs (Intel Xeon), summing to 15 min.", "r²SCAN+rVV10 relaxation, 6 runs (spin-polarised): from 3.7 min (12 atoms, 108 k-points, 7 steps) to 8.8 min (24 atoms, 24 k-points, 4 steps) on 16 vCPUs (Intel Xeon), summing to 34 min.", "r²SCAN+rVV10 relaxation (24 atoms, 72 k-points, spin-polarised, 10 steps): 12 min on 32 vCPUs (Intel Xeon).", "r²SCAN+rVV10 single point with band energies, 4 runs (12 atoms, spin-polarised): from 54 s (36 k-points, bands at 14 k-points) to 2.3 min (108 k-points, bands at 127 k-points) on 16 vCPUs (Intel Xeon), summing to 6.3 min.", "r²SCAN+rVV10+SOC single point with band energies, 2 runs (12 atoms, 36 k-points): 6.8 min (bands at 14 k-points) and 19 min (with a search for the band edges over many further k-points) on 16 vCPUs (Intel Xeon).", "Together these used 29 vCPU-hours."]}}